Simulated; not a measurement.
{"formula": "Mg5In4Sn", "space_group": "P4/mmm", "property": "electric field gradients and quadrupole couplings", "method": {"name": "r²SCAN", "program": "dft", "known_error": "In our tests on 74 crystals, 83 quadrupole couplings of various elements lay typically 10% from the measured ones, and within 25% four times in five, though small ones can be far off."}, "notes": ["The gradients are for atoms at rest. Vzz is the tensor's principal value of largest size. A coupling is the size of eQVzz/h, for the isotope's tabulated quadrupole moment Q (Stone, IAEA, INDC(NDS)-0833, 2021). A site's number counts its element's sites in the structure's order.", "Spin–orbit coupling is left out, which can move the gradients at and beside In and Sn. In our tests it moved some heavy elements' by next to nothing, and Bi's in Bi₂Se₃ by over half."], "caution": "Some of these results are doubtful; see the notes after them.", "values": {"sites": {"Mg1": {"Vzz_1e21_V_per_m2": 0.09, "asymmetry": 0.0, "isotope": "25Mg", "quadrupole_coupling_size_MHz": 0.431, "highest_NQR_line_MHz": 0.129}, "Mg2": {"Vzz_1e21_V_per_m2": 0.08, "asymmetry": 0.0, "isotope": "25Mg", "quadrupole_coupling_size_MHz": 0.381, "highest_NQR_line_MHz": 0.114}, "Mg3": {"Vzz_1e21_V_per_m2": 0.08, "asymmetry": 0.0, "isotope": "25Mg", "quadrupole_coupling_size_MHz": 0.387, "highest_NQR_line_MHz": 0.116}, "In1": {"Vzz_1e21_V_per_m2": -4.36, "asymmetry": 0.0, "Vzz_axis": "along c", "isotope": "115In", "quadrupole_coupling_size_MHz": 81.4, "highest_NQR_line_MHz": 13.6}, "In2": {"Vzz_1e21_V_per_m2": -4.67, "asymmetry": 0.0, "Vzz_axis": "along c", "isotope": "115In", "quadrupole_coupling_size_MHz": 87.2, "highest_NQR_line_MHz": 14.5}, "Sn": {"Vzz_1e21_V_per_m2": -9.86, "asymmetry": 0.0}}}, "structure": {"cell": {"a": 3.235, "c": 21.814}, "sites": [["Mg", "1a", 0, 0, 0], ["Mg", "2g", 0, 0, 0.1998], ["Mg", "2g", 0, 0, 0.3987], ["In", "2h", 0.5, 0.5, 0.0999], ["In", "2h", 0.5, 0.5, 0.2995], ["Sn", "1d", 0.5, 0.5, 0.5]], "relaxed_in": "r²SCAN", "starting_structure": "a calculated one from the Alexandria database"}, "ground_state": {"method": "r²SCAN", "program": "dft", "energy_above_hull_meV_per_atom": 38, "magnetic_order": "none"}, "notes_on_the_results": {"notes": ["By Löwdin's projections, In1's p orbital along the axis of Vzz holds 1.12 electrons, and the two across it 0.83 each on average; In2's p orbital along the axis of Vzz holds 1.14 electrons, and the two across it 0.84 each on average. These counts move charge from anions to cations, so they compare only between sites with like neighbours, and to about 0.03 electron. In our tests such counts followed large changes of a gradient, but not always those of about 10%.", "At Mg1, Mg2, Mg3 and Sn, a coarser mesh of k-points may change the gradient by up to a quarter, or by 0.04 × 10²¹ V/m² where it is small."]}, "run_times": {"this_property": ["r²SCAN single point with electric field gradients (10 atoms, 1,764 k-points): 14 s on 16 vCPUs (AMD EPYC).", "r²SCAN single point with electric field gradients (10 atoms, 784 k-points): 29 s on 4 vCPUs (AMD EPYC).", "r²SCAN single point (10 atoms, 484 k-points): 22 s on 4 vCPUs (AMD EPYC).", "Together these used 7.1 vCPU-minutes."]}}